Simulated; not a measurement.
{"formula": "BiCuS2", "space_group": "Pm", "property": "elastic stiffness", "method": {"name": "r²SCAN, from the stresses under strains of about 1% with the atoms relaxed, at 0 K", "program": "dft", "known_error": "In our tests of r²SCAN on semiconductors and insulators without moments, the bulk modulus was typically 6% from the measured one (167 crystals), and the shear modulus 4%, mostly too high (57)."}, "notes": ["The constants are the independent ones, in Voigt's notation, with x along a and y in the plane of a and b.", "The values leave out spin–orbit coupling.", "The remaining notes are on the crystal's structure and ground state.", "The ground state's two gaps alone don't show whether spin–orbit coupling has inverted the bands.", "r²SCAN puts Cu's and Ag's filled d levels too high, so such a compound's gap is typically 0.6 to 1.1 eV too narrow, and can close."], "caution": "Some of these results are doubtful; see the notes after them.", "structure": {"cell": {"a": 3.884, "b": 4.037, "c": 5.91, "beta": 105.14}, "sites": [["Bi", "1a", 0, 0, 0], ["Cu", "1b", 0.3584, 0.5, 0.4714], ["S", "1a", 0.4314, 0, 0.656], ["S", "1b", 0.7652, 0.5, 0.2262]], "relaxed_in": "r²SCAN", "starting_structure": "a calculated one from the Alexandria database"}, "values": {"bulk_modulus_GPa": null, "shear_modulus_GPa": null, "young_modulus_GPa": null, "poisson_ratio": null, "elastically_stable": null, "elastic_constants_GPa": {"C11": 59.5, "C12": 28.6, "C13": 26.5, "C22": 107, "C23": 51.9, "C33": 76.4, "C44": 15.6, "C55": 27.8, "C66": 4.9, "C15": -13.0, "C25": -9.9, "C35": -2.1, "C46": 9.0}, "density_g_per_cm3": 6.25}, "measured": ["Measured on CuBiS2 (emplectite, Pnma): density 6.38 g/cm³ (298 K).", "Measured on CuBiS2 (emplectite, Pnma): density 6.38 g/cm³."], "ground_state": {"method": "r²SCAN", "program": "dft", "energy_above_hull_meV_per_atom": 55, "magnetic_order": "none"}, "notes_on_the_results": {"notes": ["No moduli are given, since a strain in the proportions ε₄ = −0.6, ε₆ = 1 costs too little to tell whether the crystal is mechanically stable.", "The remaining notes are on the crystal's structure and ground state.", "The crystal lies 55 meV per atom above another structure of this formula, a measured one (COD 9003581) in space group Pnma."]}, "run_times": {"this_property": ["r²SCAN relaxation in a fixed cell for the elastic constants, 9 runs (4 atoms, 540 k-points): from 13 s (5 steps) to 18 s (7 steps) on 16 vCPUs (AMD EPYC), summing to 2.4 min."]}}